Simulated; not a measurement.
{"formula": "Ca4AsPO", "space_group": "I4mm", "property": "spin–orbit splittings at the band edges", "method": {"name": "r²SCAN with spin–orbit coupling", "program": "dft", "known_error": "In our tests on 11 semiconductors with no atom heavier than tellurium, r²SCAN's split-off energies were typically 5% under the measured ones (in Carrier and Wei, arXiv:cond-mat/0403409), while its gaps are usually too narrow, and its spin splittings have had only one test against measurement (Sakano et al., arXiv:1205.3005)."}, "notes": ["The bands, and so the gap, were made self-consistent with spin–orbit coupling, with no atom moved.", "Coordinates of k are in the reciprocal axes of the conventional cell.", "The remaining notes are on the crystal's structure and ground state.", "The gap in r²SCAN is typically 20 to 30% too narrow, by our tests."], "structure": {"cell": {"a": 4.508, "c": 15.245}, "sites": [["Ca", "2a", 0, 0, 0], ["Ca", "2a", 0, 0, 0.3455], ["Ca", "4b", 0, 0.5, 0.1679], ["As", "2a", 0, 0, 0.8071], ["P", "2a", 0, 0, 0.5342], ["O", "2a", 0, 0, 0.164]], "relaxed_in": "r²SCAN", "starting_structure": "a calculated one from the Alexandria database"}, "values": {"r²SCAN_gap_without_the_coupling_eV": 1.63, "r²SCAN_gap_with_the_coupling_eV": 1.59, "valence_top_at": "Γ", "conduction_bottom_at": "zone-boundary point k = (0, 0, 1)", "valence_split_off_energy_eV": 0.15, "valence_spin_splitting_meV": 0, "valence_spin_splitting_coefficient_α_eV_Å": 0.11, "conduction_spin_splitting_meV": 0, "conduction_spin_splitting_coefficient_α_eV_Å": "under 0.05"}, "ground_state": {"method": "r²SCAN", "program": "dft", "energy_above_hull_meV_per_atom": 1, "magnetic_order": "none"}, "notes_on_the_results": {"notes": ["Without the coupling, the valence edge at Γ has three levels within 20 meV. With it, the second pair of levels there lies 14 meV lower than the first, and the third 155 meV lower. That fits one threefold level which the crystal field has split, with a split-off energy of 147 meV, though the levels' orbitals weren't examined.", "Without the coupling, the conduction edge isn't a threefold level that lies clear of the other bands, so it gets no split-off energy.", "Spins at the valence edge: the band's two branches lie within 1 meV of each other. Near Γ they part by 2αk, with a linear coefficient α of 0.11 eV Å across [0 0 1] and next to nothing along it. The spins circle round the point at right angles to k, in Rashba's pattern. Their component along any one axis makes up at most 50% of their squared length, with each direction of k weighted by its splitting squared. Rashba's pattern makes up 100% of the spins' squared length, with the same weights.", "Spins at the conduction edge: the band's two branches lie within 1 meV of each other. Near the zone-boundary point k = (0, 0, 1) they have no splitting that is linear in k, or one with a coefficient under 0.05 eV Å."]}, "run_times": {"this_property": ["r²SCAN+SOC single point with band energies (7 atoms, 75 k-points, with a search for the band edges over many further k-points): 17 s on 16 vCPUs (AMD EPYC)."]}}